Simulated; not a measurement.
{"formula": "Y3IrO", "space_group": "Cmcm", "property": "optical response and colour of a metal", "method": {"name": "r²SCAN", "program": "dft", "known_error": "In our tests on 21 metals, its reflectance near 633 nm missed the measured one by 4 percentage points in the median, but by 19 to 28 in copper, TiN and AuAl₂, and in an earlier test by 38 in VN."}, "notes": ["The spectrum is that of independent particles, without local fields or spin–orbit coupling. The free electrons' damping isn't calculated, but taken as 0.1 eV. The transitions between bands are smeared by 0.1 eV, and their lifetimes, which would smooth peaks and dips, are left out.", "A reflectance is a flat surface's at normal incidence, and the colour is that of its mirror reflection in daylight. They and ε are means over polarisations. The film is free-standing and has that mean ε, and the sunlight is AM1.5G. The sphere is far smaller than the wavelength, and a value for a range is a mean over photon energy.", "The lowest plasmon is taken as the first energy at which ε₁ rises through zero with an ε₂ under 2, or under 5 if that zero is sharp. The strongest peak of energy loss can lie far higher."], "values": {"unscreened_plasma_energy_of_free_electrons_eV": 2.4, "least_unscreened_plasma_energy_over_polarisations_eV": 1.35, "polarisation_of_plasmon_and_onset": "along c", "lowest_plasmon_eV": 5.71, "interband_onset_eV": null, "reflectance_percent": {"450 nm": 36, "550 nm": 44, "633 nm": 44, "650 nm": 44}, "permittivity_at_633_nm": {"ε1": 1.6, "ε2": 11}, "interband_ε2": {"0.5 eV": 64, "0.75 eV": 26, "1 eV": 22, "1.25 eV": 20, "1.5 eV": 18, "2 eV": 11, "3 eV": 9.8, "5 eV": 6.7}, "colour_CIELAB": {"L*": 71, "a*": -2, "b*": 8, "C*": 8}, "sunlight_absorbed_by_an_opaque_piece_percent": 51, "daylight_through_a_10_nm_film_percent": 38, "width_of_hyperbolic_range_eV": 0.0, "absorption_of_a_small_sphere_in_water_um2_per_um3": {"400 to 700 nm": 20, "700 to 1350 nm": 7.6}, "mean_interband_ε2_from_800_to_2500_nm": 26}, "structure": {"cell": {"a": 3.721, "b": 12.141, "c": 8.998}, "sites": [["Y", "4c", 0, 0.0631, 0.25], ["Y", "8f", 0, 0.3634, 0.0646], ["Ir", "4c", 0, 0.7417, 0.25], ["O", "4a", 0, 0, 0]], "relaxed_in": "r²SCAN", "starting_structure": "a calculated one from the Alexandria database"}, "ground_state": {"method": "r²SCAN", "program": "dft", "energy_above_hull_meV_per_atom": 82, "magnetic_order": "none"}, "notes_on_the_results": {"notes": ["The free electrons' plasma energy is 2.40 eV (2.7 along a, 1.3 along b and 2.9 along c). The plasmon is given for light polarised along c, where the crystal conducts best. That polarisation's ε₁ first rises through zero at 2.06 eV, but with an ε₂ of 9.6 that is too damped to count as a plasmon. The lowest zero that is sharp, or has little loss, is the plasmon at 5.71 eV. By axis, the lowest plasmons are: none under 8 eV (a zero at 1.06 eV is too damped) along a, none under 8 eV (a zero at 0.13 eV is too damped) along b and 5.71 eV (a zero at 2.06 eV is too damped) along c.", "Up to 8 eV, the mean ε₂ of the transitions between bands has a local peak of 9.9 at 4.0 eV. For light polarised along c, the ε₂ of the transitions between bands is already over 1 at 0.3 eV, the lowest energy that is looked at, so no onset is given. A clear window, in which it stays under 1 just above the plasmon, is looked for only where the plasmon lies under 5 eV.", "At 633 nm, by axis, ε is −1.6 + 13i along a, 7.3 + 12i along b and −0.93 + 10i along c. Depending on the polarisation, it reflects 49% along a, 39% along b and 44% along c, a contrast of 10 points.", "The absorption of a small sphere of it in water has no strong, clear peak between 0.5 and 5 eV, but rises to 65 μm² per μm³ by 5 eV. The sphere's plasmon needs ε₁ near −3.5 and a small ε₂.", "From 0.3 eV, the lowest energy that is looked at, to 2.54 eV, ε₁ is negative for one polarisation and positive for another, and that is the widest of several such stretches. But to count as hyperbolic it has to be larger in size than ε₂ in both, and no such range is 0.05 eV wide. Within that stretch it comes nearest at 0.84 eV, where ε is −9.1 + 21i along a, 12 + 24i along b and −18 + 28i along c."]}, "run_times": {"this_property": ["r²SCAN single point with independent-particle optics (10 atoms, 288 k-points, 99 empty bands): 32 min on 4 vCPUs (AMD EPYC)."]}}